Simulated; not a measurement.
{"formula": "CsPtH2F8", "space_group": "P-1", "property": "band gap", "method": {"name": "HSE06, without phonons or spin–orbit coupling", "program": "dft", "known_error": "In our one test on a magnet of a 4d or 5d metal HSE06's gap was about 2 eV wider than the measured one, and in 44 magnetic insulators of 3d metals it missed by 0.7 eV on average."}, "notes": ["Whether the gap is direct is judged in the zone of the magnetic cell, which is twice as large as the crystal's primitive cell and folds its bands.", "Spin–orbit coupling, which is left out, may change this gap.", "The remaining notes are on the crystal's structure and ground state.", "The crystal's structure is within 0.1 Å of space group C2/m.", "The magnetic orders were compared without spin–orbit coupling, which is strong on Pt, and can change which is lowest.", "r²SCAN can choose the wrong magnetic order, or give one to a crystal that really has none."], "values": {"band_gap_eV": 1.78, "gap_type": "direct", "least_direct_gap_eV": 1.78, "band_gap_with_spin_orbit_eV": null, "sizes_of_the_largest_moments_within_atomic_spheres_μB": {"Pt": 0.44}}, "structure": {"cell": {"a": 5.282, "b": 5.295, "c": 8.287, "alpha": 77.08, "beta": 77.45, "gamma": 62.01}, "sites": [["Cs", "1a", 0, 0, 0], ["Pt", "1b", 0, 0, 0.5], ["H", "2i", 0.2876, 0.2871, 0.2481], ["F", "2i", 0.2206, 0.2211, 0.4363], ["F", "2i", 0.2357, 0.7551, 0.6651], ["F", "2i", 0.2457, 0.7644, 0.3371], ["F", "2i", 0.3165, 0.317, 0.1279]], "relaxed_in": "r²SCAN", "starting_structure": "a calculated one from the Alexandria database"}, "ground_state": {"method": "r²SCAN", "program": "dft", "energy_above_hull_meV_per_atom": 17, "band_gap_eV": 0.28, "band_gap_with_spin_orbit_eV": 0.35, "magnetic_order": "antiferromagnetic"}, "notes_on_the_results": {"notes": ["HSE06 with spin–orbit coupling isn't set up here for magnets. The change that the coupling makes in r²SCAN would leave a gap of 1.85 eV, but what it does to this partly filled shell there needn't hold in HSE06."]}, "run_times": {"this_property": ["HSE06 single point with band energies, 2 runs (24 atoms, 24 k-points, spin-polarised): 76 s (bands at 7 k-points) and 86 s (bands at 4 k-points) on 16 vCPUs (Intel Xeon)."]}}